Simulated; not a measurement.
{"formula": "Sr2SnO4", "space_group": "P4_2/ncm", "property": "surface energy and band edges", "of": {"face": "(1 0 0)", "termination": "half a plane of O, with O at 1.23 Å beneath it as cut"}, "method": {"name": "r²SCAN on a slab, with HSE06 for the band edges that are marked so", "program": "dft", "known_error": "In our tests on ten faces, ionisation energies were on average 0.4 eV off in HSE06 and 0.8 in r²SCAN, and up to 1.1 and 1.7 too low (MgO), and seven faces' affinities 0.3 and 0.4 eV off on average, and up to 0.9 and 1.2; the surface energy is untested."}, "notes": ["The band edges are the crystal's own, and leave out the face's states in the gap.", "The cut leaves half of one plane on each side, and a face that ends in a whole plane can have very different values.", "The slab is bare and stoichiometric. A learned potential (PET-OMat) chose its cut and starting positions, from which r²SCAN relaxed it, with its middle held. A reconstruction may have been missed.", "The values leave out spin–orbit coupling.", "The remaining notes are on the crystal's structure and ground state.", "The gap in r²SCAN is typically 20 to 30% too narrow, by our tests."], "values": {"surface_energy_J_per_m2": 1.09, "ionisation_energy_eV": 6.34, "electron_affinity_eV": 2.72, "ionisation_energy_hse06_eV": 7.05, "electron_affinity_hse06_eV": 2.48, "gap_at_face_eV": 2.85, "filled_surface_states_above_valence_top_eV": 0.31, "empty_surface_states_below_conduction_bottom_eV": 0.46, "tensile_surface_stress_averaged_over_directions_N_per_m": 0.9, "outer_atoms_move_out_from_slab_middle_A": {"O": -0.38}}, "structure": {"origin_choice": 2, "cell": {"a": 5.773, "c": 12.502}, "sites": [["Sr", "8i", 0.0116, 0.0116, 0.1468], ["Sn", "4c", 0, 0, 0.5], ["O", "4a", 0.75, 0.25, 0], ["O", "4e", 0.25, 0.25, 0.4753], ["O", "8i", 0.0364, 0.0364, 0.6628]], "relaxed_in": "r²SCAN", "starting_structure": "a calculated one from the Materials Project", "slab": {"atoms": 84, "thickness_A": 17.3, "surface_cell": {"a": 5.77, "b": 12.5, "gamma": 90.0}}}, "ground_state": {"method": "r²SCAN", "program": "dft", "energy_above_hull_meV_per_atom": 0, "magnetic_order": "none"}, "notes_on_the_results": {"notes": ["The cut breaks 16.6 Sr–O (2.62 to 2.90 Å) and 5.5 Sn–O (2.04 to 2.06 Å) bonds per nm², besides 5.5 Sr–O (3.17 Å) contacts, for the two new faces together.", "The remaining notes are on the crystal's structure and ground state.", "The crystal's relaxation began in space group Pccn with 28 atoms in the primitive cell, and ended within 0.03 Å of the higher symmetry of space group P4_2/ncm."]}, "run_times": {"this_property": ["The learned potential PET-OMat, first guess at the structure, which DFT may not use (28 atoms): 16 s on 4 vCPUs (AMD EPYC).", "The learned potential PET-OMat, screening and relaxations of candidate slabs, 4 runs: from 2.4 min (at most 128 atoms, 1 face) to 13 min (at most 128 atoms, 11 faces) on 16 vCPUs (AMD EPYC), summing to 22 min.", "r²SCAN relaxation in a fixed cell, 6 runs (cell with vacuum): from 16 s (28 atoms, 9 k-points, 4 steps) to 2.1 min (140 atoms, 4 k-points, 6 steps) on 16 vCPUs (AMD EPYC), summing to 5.8 min.", "r²SCAN single point, 6 runs: from 19 s (28 atoms, 9 k-points, cell with vacuum) to 53 s (56 atoms, 3 k-points, cell with vacuum) on 4 vCPUs (AMD EPYC), summing to 3.2 min.", "r²SCAN single point, 7 runs (cell with vacuum): from 27 s (56 atoms, 8 k-points) to 2.5 min (140 atoms, 6 k-points) on 16 vCPUs (AMD EPYC), summing to 8.1 min.", "r²SCAN single point with band energies, 3 runs (cell with vacuum): from 65 s (56 atoms, 16 k-points, bands at 28 k-points) to 5.8 min (140 atoms, 6 k-points, bands at 14 k-points) on 16 vCPUs (AMD EPYC), summing to 9.9 min.", "r²SCAN single point with band energies (28 atoms, 18 k-points, bands at 1 k-point): 17 s on 4 vCPUs (AMD EPYC).", "HSE06 single point with band energies (28 atoms, 18 k-points, bands at 1 k-point): 33 s on 16 vCPUs (AMD EPYC).", "HSE06 single point, 3 runs (cell with vacuum): from 3.5 min (28 atoms, 9 k-points) to 24 min (84 atoms, 2 k-points) on 16 vCPUs (AMD EPYC), summing to 36 min.", "Together these used 22 vCPU-hours.", "These runs were for 3 cuts of its faces together."]}}